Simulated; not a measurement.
{"formula": "Pu2MnH6", "space_group": "Fm-3m", "property": "band gap", "method": {"name": "HSE06, without phonons or spin–orbit coupling", "program": "dft"}, "notes": ["The run keeps the crystal's symmetry, so it could miss a gap that needs orbitals or charges to order.", "HSE06 exaggerates a metal's splitting of the spins, and can make a half-metal of one that really has no such gap, or no moments.", "The remaining notes are on the crystal's structure and ground state.", "A partly filled 5f shell has several states in r²SCAN, and a calculation can end in one that is up to 0.1 eV per atom above the lowest, with another gap and another ranking of the magnetic orders. In our tests, r²SCAN's volumes for metals with moments on plutonium ran from 6% too small to 10% too large.", "The ground state's moments on plutonium are the spins alone, without the orbital moments that spin–orbit coupling brings. The real moments on plutonium, and their order, may be quite different, and in many such metals they vanish.", "DFT can miss strong correlation in the 5f bands of plutonium, so the real states at the Fermi level may be quite different.", "r²SCAN can give a metal moments that are too large, or that the real one lacks, and can choose the wrong order."], "caution": "Some of these results are doubtful; see the notes after them.", "values": {"band_gap_eV": 0.0, "gap_of_one_spin_eV": 3.28}, "structure": {"cell": {"a": 7.115}, "sites": [["Pu", "8c", 0.25, 0.25, 0.25], ["Mn", "4a", 0, 0, 0], ["H", "24e", 0.2361, 0, 0]], "relaxed_in": "r²SCAN", "starting_structure": "a calculated one from the Alexandria database"}, "ground_state": {"method": "r²SCAN", "program": "dft", "energy_above_hull_meV_per_atom": 69, "band_gap_eV": 0.0, "band_gap_with_spin_orbit_eV": 0.0, "magnetic_order": "ferrimagnetic"}, "notes_on_the_results": {"notes": ["It is a half-metal in HSE06: the minority spin has a gap of 3.28 eV, with the Fermi level about 2.8 eV above the gap's lower edge.", "In r²SCAN it is a half-metal too.", "The remaining notes are on the crystal's structure and ground state.", "A distortion to a lower symmetry strains the crystal by up to 0.3% and shifts atoms by up to 0.02 Å, which is averaged out in the structure that is given."], "on_the_method": {"known_error": "In our tests HSE06 and r²SCAN disagreed on which magnets are half-metals, as on Co₂MnSi and Co₂FeSi, and we have no test of one spin's gap against measurement."}}, "run_times": {"this_property": ["HSE06 single point with band energies, 4 runs (9 atoms, 192 k-points, bands at 13 k-points, spin-polarised): 28 to 97 min each on 16 vCPUs, summing to 3.5 h.", "PBEsol+U single point, 6 runs (9 atoms, 3×3×3 k-mesh, spin-polarised): 2 to 7 s each on 4 vCPUs, summing to 33 s.", "PBEsol+U search for the lowest filling of the orbitals (9 atoms, 3×3×3 k-mesh, spin-polarised, light settings): 14 s on 4 vCPUs (Intel Xeon).", "Together these used 56 vCPU-hours."]}}